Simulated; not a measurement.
{"formula": "Ta3W", "space_group": "Fm-3m", "property": "dilute substitutional solute", "of": {"solute": "Al"}, "method": {"name": "r²SCAN supercell, relaxed in a fixed cell and corrected for its strain", "program": "dft", "known_error": "In pure non-magnetic metals, plain r²SCAN missed 22 measured heats of solution by 0.13 eV on average and up to 0.5, 32 changes of volume by 0.6 Å³ and up to 3.8, with transition metals' the worst, and 18 bindings with a vacancy by 0.07 eV and up to 0.2, and all three heats at saturation were 0.3 to 0.7 eV too high; no compound was checked."}, "notes": ["One atom of Al took the place of one of Ta or W in a supercell of 64 atoms that repeats every 11.3 Å, and the atoms were relaxed in the fixed cell. Each of three unlike sites was calculated.", "No site between the atoms was calculated. Each relaxation kept its starting symmetry, so a lower form with less would have been missed. Zero-point motion and the entropy of vibrations are left out.", "Only the kinds of vacancy beside the solute were calculated, and the host's commonest may be another.", "An element's sites are numbered in the order in which the structure lists them.", "The values leave out spin–orbit coupling."], "caution": "The crystal's structure or ground state is in some doubt; see the notes after the results.", "values": {"replaces": "Ta", "site": ["Ta", "4a", 0, 0, 0], "heat_of_solution_from_its_element_eV": -0.52, "chemical_potential_of_the_replaced_atom_for_that_heat_from_its_element_eV": -0.01, "heat_of_solution_at_saturation_eV": 0.39, "change_of_volume_Å3_per_solute_atom": -2.1, "strongest_binding_with_a_neighbouring_vacancy_eV": 0.35, "that_vacancy_is_of": "W"}, "structure": {"cell": {"a": 6.526}, "sites": [["Ta", "4a", 0, 0, 0], ["Ta", "8c", 0.25, 0.25, 0.25], ["W", "4b", 0.5, 0.5, 0.5]], "relaxed_in": "r²SCAN", "starting_structure": "an ordered model of a disordered alloy, made by putting other elements into a structure from the Materials Project or the Crystallography Open Database and relaxing it with the learned potential PET-OMat"}, "ground_state": {"method": "r²SCAN", "program": "dft", "energy_above_hull_meV_per_atom": 24, "magnetic_order": "none"}, "notes_on_the_results": {"notes": ["Its heat of solution on Ta1 is −0.52 eV, counted from fcc Al (space group Fm-3m), so dissolving it gives off heat. That is for the growth of the host that favours the solute most, with a chemical potential, counted from the element at 0 K, of −0.01 eV for Ta, in equilibrium with solid Ta₂W from Alexandria. It would be −0.41 eV on W and 0.13 eV on Ta2, in the growth that favours each. At saturation the heat on Ta1 is 0.39 eV, with chemical potentials, counted from the elements at 0 K, of −0.91 eV for Al and −0.01 eV for Ta, in equilibrium with solid Ta₂W from Alexandria and solid Ta₇Al from our own calculations. That heat depends on how stable solid Ta₂W and solid Ta₇Al really are, for which only a predicted structure was used. The higher that is, the less dissolves. The host lies 22 meV per atom above its competing phases, which set the chemical potentials. Its own atoms' are on average that much higher, and one element's may be several times that, which would shift the heats.", "Relaxing moves the nearest atoms: 8 Ta by under 0.01 Å on average; 6 W by 0.02 Å inwards on average. By the cell's stress and the host's bulk modulus, each atom of Al would shrink the crystal by 2.1 Å³, or 12% of a mean atom's volume. No moment was put on the solute.", "Its binding energy with a vacancy of W at 3.26 Å is 0.35 eV, so they attract. There the Al, which is on Ta1, moves 0.09 Å away from the empty site. With other neighbours it is −0.02 eV for Ta2 at 2.83 Å. Each is counted from the solute and the vacancy in cells of their own, with every cell corrected for its strain. A lone vacancy takes 3.75 eV on Ta2 and 3.79 eV on W, in the growth for which the heat of solution is given.", "The remaining notes are on the crystal's structure and ground state.", "The crystal lies 24 meV per atom above another structure of this formula, one from Alexandria in space group Immm."]}, "run_times": {"this_property": ["Choice of a supercell: 2 s on 16 vCPUs (Intel Xeon).", "r²SCAN single point, 3 runs (4 atoms, 2,000 k-points): 4 to 6 s each on 4 vCPUs (AMD EPYC), summing to 15 s.", "r²SCAN single point, 14 runs: from 29 s (63 atoms, 5×5×5 k-mesh) to 2.4 min (63 atoms, 3×3×3 k-mesh, spin-polarised) on 16 vCPUs (AMD EPYC), summing to 17 min.", "r²SCAN relaxation in a fixed cell, 14 runs (3×3×3 k-mesh): from 22 s (64 atoms, 4 steps) to 2.2 min (63 atoms, 6 steps) on 16 vCPUs (AMD EPYC), summing to 12 min.", "Together these used 7.6 vCPU-hours.", "Its runs, timed or not, include those on the perfect crystal, but not any shared ones behind its elements' energies and its competing phases."]}}